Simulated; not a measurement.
{"formula": "C12H10MnN2O6", "space_group": "C2/c", "property": "electronic permittivity and Born charges", "method": {"name": "HSE06 perturbation theory, with the ions held, on the structure from r²SCAN+rVV10, in its magnetic order and averaged over that order's domains", "program": "dft", "known_error": "In our tests of HSE06 on 15 magnetic insulators, beside four in which it gave no value or didn't finish, the electronic permittivity was typically 6% from the measured one, and no crystal's mean error was much over 10%, except in two compounds of Eu, whose values were 20 and 51% too high, but no tested crystal was molecular or hydrogen-bonded or was made of layers or chains."}, "notes": ["The indices and the reflectance, at normal incidence, hold well below the gap and above the vibrations, and the polarisability is by Clausius and Mossotti's relation. A single permittivity is a mean over directions, and the single index and the reflectance follow from the mean electronic permittivity. The principal indices are listed lowest first, and the birefringence is their spread.", "Tensors have x along a and y in the plane of a and b, and a Born tensor is that of the atom at its site's listed position, with a row for each direction of the field. An element's sites are numbered in the structure's order.", "The structure's stability wasn't tested in HSE06.", "The remaining notes are on the crystal's structure and ground state.", "Without a U, the gap in r²SCAN+rVV10 of a compound with moments on an open d shell can be several times too narrow.", "r²SCAN+rVV10 can choose the wrong magnetic order, or give one to a crystal that really has none."], "caution": "Some of these results are doubtful; see the notes after them.", "values": {"electronic_permittivity": 3.06, "refractive_index": 1.75, "principal_refractive_indices": [1.541, 1.832, 1.854], "birefringence": 0.312, "reflectance_below_the_gap": 0.074, "electronic_polarisability_Å3_per_formula_unit": 27.3, "electronic_permittivity_tensor": [[2.58, 0, 0.42], [0, 3.35, 0], [0.42, 0, 3.23]], "born_charges_e": [{"site": "N", "mean": -0.64, "tensor": [[-0.39, -0.03, -0.07], [0.08, -0.83, 0.07], [-0.03, 0.18, -0.7]]}, {"site": "H1", "mean": 0.18, "tensor": [[0.16, -0.02, -0.01], [0.02, 0.13, 0.02], [0.01, 0, 0.24]]}, {"site": "H2", "mean": 0.11, "tensor": [[0.17, -0.05, -0.03], [-0.01, 0.05, 0.01], [-0.01, -0.05, 0.11]]}, {"site": "H3", "mean": 0.65, "tensor": [[0.44, -0.4, 0.02], [-0.28, 1.12, -0.17], [0.02, -0.19, 0.38]]}, {"site": "H4", "mean": 0.14, "tensor": [[0.2, 0.03, -0.04], [0.03, 0.15, 0.02], [-0.01, 0.03, 0.06]]}, {"site": "H5", "mean": 0.65, "tensor": [[0.89, -0.41, 0.35], [-0.24, 0.51, -0.26], [0.21, -0.18, 0.56]]}, {"site": "Mn", "mean": 2.35, "tensor": [[2.09, 0, -0.24], [0, 3.1, 0], [-0.07, 0, 1.88]]}, {"site": "C1", "mean": 1.86, "tensor": [[2.33, -0.27, 0.56], [-0.47, 2.74, -0.06], [0.41, -0.04, 0.5]]}, {"site": "C2", "mean": 0.36, "tensor": [[0.07, 0.06, 0.17], [0.14, 0.26, -0.06], [0.03, 0.43, 0.76]]}, {"site": "C3", "mean": -0.33, "tensor": [[-0.08, 0, -0.2], [0.02, -0.32, 0.03], [-0.11, -0.2, -0.58]]}, {"site": "C4", "mean": 0.14, "tensor": [[0.02, 0.03, 0.12], [-0.04, 0.06, 0.04], [0.14, -0.06, 0.34]]}, {"site": "C5", "mean": 0.19, "tensor": [[0.08, 0.17, -0.08], [-0.04, 0.48, -0.17], [-0.07, 0.31, 0]]}, {"site": "C6", "mean": -0.19, "tensor": [[-0.11, 0.12, 0.07], [-0.01, -0.45, -0.07], [0, 0.3, 0]]}, {"site": "O1", "mean": -1.54, "tensor": [[-1.17, 0.62, -0.1], [0.4, -2.61, -0.14], [-0.12, 0.01, -0.84]]}, {"site": "O2", "mean": -1.51, "tensor": [[-2.25, -0.07, -0.54], [0.07, -1.5, 0.04], [-0.42, -0.03, -0.78]]}, {"site": "O3", "mean": -1.24, "tensor": [[-1.4, 0.38, -0.09], [0.17, -1.33, 0.23], [-0.01, 0.17, -1.0]]}]}, "structure": {"cell": {"a": 11.337, "b": 7.966, "c": 12.618, "beta": 98.48}, "sites": [["N", "8f", 0.0718, 0.0755, 0.3421], ["H", "8f", 0.1211, 0.3045, 0.0292], ["H", "8f", 0.1601, 0.2188, 0.4637], ["H", "8f", 0.1933, 0.4396, 0.2033], ["H", "8f", 0.2127, 0.028, 0.0865], ["H", "8f", 0.2553, 0.2737, 0.2619], ["Mn", "4e", 0, 0.2964, 0.25], ["C", "8f", 0.0282, 0.3751, 0.6451], ["C", "8f", 0.0292, 0.0756, 0.8066], ["C", "8f", 0.0406, 0.2146, 0.8757], ["C", "8f", 0.1098, 0.1975, 0.9759], ["C", "8f", 0.1327, 0.0919, 0.4403], ["C", "8f", 0.1585, 0.0433, 0.0088], ["O", "8f", 0.0293, 0.4887, 0.3686], ["O", "8f", 0.1392, 0.3621, 0.6712], ["O", "8f", 0.1843, 0.319, 0.2174]], "relaxed_in": "r²SCAN+rVV10", "starting_structure": "a measured one from the Crystallography Open Database"}, "ground_state": {"method": "r²SCAN+rVV10", "program": "dft", "energy_above_hull_meV_per_atom": 186, "magnetic_order": "antiferromagnetic"}, "notes_on_the_results": {"notes": ["Where the gap without exact exchange is narrow or closed, as it is here, HSE06's electronic permittivity can be far off.", "The remaining notes are on the crystal's structure and ground state.", "Its volume ends 5% smaller than in the measured structure from which it began. The calculation leaves out thermal and zero-point expansion."]}, "run_times": {"this_property": ["HSE06 single point (124 atoms, 12 k-points, spin-polarised): 3.4 min on 16 vCPUs (AMD EPYC).", "HSE06 DFPT permittivity and Born charges with their ground state (124 atoms, 12 k-points, further k-points of its own for the field's response, spin-polarised): 45 min on 32 vCPUs (AMD EPYC).", "Together these used 25 vCPU-hours."]}}